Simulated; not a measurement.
{"formula": "RbAl(SeO4)2", "space_group": "P-3m1", "property": "infrared spectrum", "method": {"name": "r²SCAN, from the harmonic vibrations at Γ and the Born charges", "program": "dft", "known_error": "In our tests of r²SCAN on 200 measured infrared and Raman lines of 41 crystals, half of the frequencies were within 1.6% and nine in ten within 7%, soft ones worst, but no intensity was compared with a measurement."}, "notes": ["By symmetry, the optical modes are 4A1g + 5Eg, seen in Raman spectra alone; 5A2u + 6Eu, seen in infrared spectra alone; and A1u + A2g, seen in neither.", "Only a few kinds of bond are examined in naming a mode's motion, so it may also stretch others.", "The lines are at their harmonic, transverse frequencies, and a negative one is imaginary. Stability away from Γ wasn't calculated. Intensities are areas, averaged over directions and for a mole of the formula as it's written. A relative one has the largest as 100, and is null where symmetry forbids the line. Brackets give the direction of the field that is absorbed. Only the main shares of the kinetic energy are given.", "The remaining notes are on the crystal's structure and ground state.", "The gap in r²SCAN is typically 20 to 30% too narrow, by our tests."], "caution": "Some of these results are doubtful; see the notes after them.", "structure": {"cell": {"a": 5.254, "c": 7.998}, "sites": [["Rb", "1a", 0, 0, 0], ["Al", "1b", 0, 0, 0.5], ["Se", "2d", "1/3", "2/3", 0.2901], ["O", "2d", "1/3", "2/3", 0.0888], ["O", "6i", 0.1629, 0.8371, 0.3555]], "relaxed_in": "r²SCAN", "starting_structure": "a calculated one from the Materials Cloud three-dimensional crystals database, as copied in the data set Massive Atomic Diversity"}, "values": {"infrared_active_lines": 11, "strongest_line_cm-1": null, "as_calculated_for_the_unstable_structure": {"strongest_line_cm-1": 927, "its_intensity_km_per_mol": 3179, "total_intensity_km_per_mol": 7035, "highest_polar_longitudinal_frequency_cm-1": 1038, "lines": [{"frequency_cm-1": -150, "symmetry": "A2g", "relative_intensity": null, "raman_active": false, "kinetic_energy": "O 100%", "motion": "turns SeO₄ groups"}, {"frequency_cm-1": -92, "symmetry": "Eg", "relative_intensity": null, "raman_active": true, "kinetic_energy": "O 88%", "motion": "turns SeO₄ groups"}, {"frequency_cm-1": 71, "symmetry": "Eu (⊥ c)", "relative_intensity": 1, "raman_active": false, "kinetic_energy": "Rb 78%"}, {"frequency_cm-1": 75, "symmetry": "A1u", "relative_intensity": null, "raman_active": false, "kinetic_energy": "O 100%", "motion": "turns SeO₄ groups"}, {"frequency_cm-1": 86, "symmetry": "A2u (∥ c)", "relative_intensity": 1, "raman_active": false, "kinetic_energy": "Rb 78%"}, {"frequency_cm-1": 153, "symmetry": "Eg", "relative_intensity": null, "raman_active": true, "kinetic_energy": "O 65%, Se 35%", "motion": "shifts SeO₄ groups"}, {"frequency_cm-1": 172, "symmetry": "Eu (⊥ c)", "relative_intensity": 0, "raman_active": false, "kinetic_energy": "O 99%", "motion": "turns SeO₄ groups"}, {"frequency_cm-1": 191, "symmetry": "A1g", "relative_intensity": null, "raman_active": true, "kinetic_energy": "Se 68%, O 32%", "motion": "shifts SeO₄ groups"}, {"frequency_cm-1": 280, "symmetry": "Eu (⊥ c)", "relative_intensity": 17, "raman_active": false, "kinetic_energy": "O 89%", "motion": "bends SeO₄ groups"}, {"frequency_cm-1": 298, "symmetry": "Eu (⊥ c)", "relative_intensity": 42, "raman_active": false, "kinetic_energy": "O 56%, Al 43%"}, {"frequency_cm-1": 343, "symmetry": "Eg", "relative_intensity": null, "raman_active": true, "kinetic_energy": "O 100%", "motion": "bends SeO₄ groups"}, {"frequency_cm-1": 354, "symmetry": "A2u (∥ c)", "relative_intensity": 7, "raman_active": false, "kinetic_energy": "O 71%, Se 27%", "motion": "bends SeO₄ groups"}, {"frequency_cm-1": 400, "symmetry": "Eg", "relative_intensity": null, "raman_active": true, "kinetic_energy": "O 64%, Se 36%", "motion": "bends SeO₄ groups"}, {"frequency_cm-1": 413, "symmetry": "A1g", "relative_intensity": null, "raman_active": true, "kinetic_energy": "O 90%", "motion": "bends SeO₄ groups"}, {"frequency_cm-1": 455, "symmetry": "A2u (∥ c)", "relative_intensity": 14, "raman_active": false, "kinetic_energy": "Al 87%", "motion": "stretches Al–O"}, {"frequency_cm-1": 472, "symmetry": "Eu (⊥ c)", "relative_intensity": 2, "raman_active": false, "kinetic_energy": "Al 41%, O 31%, Se 28%", "motion": "stretches Al–O"}, {"frequency_cm-1": 886, "symmetry": "Eg", "relative_intensity": null, "raman_active": true, "kinetic_energy": "O 83%, Se 17%", "motion": "stretches Se–O antisymmetrically"}, {"frequency_cm-1": 927, "symmetry": "Eu (⊥ c)", "relative_intensity": 100, "raman_active": false, "kinetic_energy": "O 84%, Se 16%", "motion": "stretches Se–O antisymmetrically"}, {"frequency_cm-1": 940, "symmetry": "A2u (∥ c)", "relative_intensity": 16, "raman_active": false, "kinetic_energy": "O 81%, Se 19%", "motion": "stretches Se–O antisymmetrically"}, {"frequency_cm-1": 954, "symmetry": "A1g", "relative_intensity": null, "raman_active": true, "kinetic_energy": "O 90%", "motion": "stretches Se–O"}, {"frequency_cm-1": 982, "symmetry": "A2u (∥ c)", "relative_intensity": 20, "raman_active": false, "kinetic_energy": "O 94%", "motion": "stretches Se–O"}, {"frequency_cm-1": 1033, "symmetry": "A1g", "relative_intensity": null, "raman_active": true, "kinetic_energy": "O 88%", "motion": "stretches Se–O"}]}}, "ground_state": {"method": "r²SCAN", "program": "dft", "energy_above_hull_meV_per_atom": 62, "magnetic_order": "none"}, "notes_on_the_results": {"notes": ["No line or strength counts as a value, since the structure is unstable.", "The Born charges, as means over directions and each element's atoms, are 1.24 for Rb, 3.93 for Al, 3.46 for Se and −1.51 for O. A line's dipole needn't follow from the mean Born charges, since their principal values run from −2.97 to −0.92 for O.", "An imaginary frequency means that in r²SCAN the crystal would distort along that vibration. Moving the atoms along the vibration at 150i cm⁻¹ would lower the space group to P-3.", "The remaining notes are on the crystal's structure and ground state.", "The crystal lies 62 meV per atom above another structure of this formula, one from Alexandria in space group P-3."]}, "run_times": {"this_property": ["r²SCAN DFPT Γ-point phonons, permittivity and Born charges with their ground state (12 atoms, 75 k-points, further k-points of its own for the field's response): 20 s on 16 vCPUs (AMD EPYC)."]}}